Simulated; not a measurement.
{"formula": "V4O7", "space_group": "P-1", "property": "the elastic constants, and the bulk, shear and Young's moduli, in a hybrid", "method": {"name": "small strains in a hybrid, starting from the crystal as relaxed in r²SCAN0", "program": "dft", "run_in": "r²SCAN0", "as_run": ["The DFT code strained the relaxed crystal in r²SCAN0. Its stresses aren't corrected for its coarse k-mesh, since r²SCAN may not hold this insulator's state."], "in_general": "The crystal is strained slightly along each independent direction, in the hybrid that relaxed it and its own magnetic order. Each cell's atoms are relaxed on a coarse k-mesh, and r²SCAN's change of stress on a fine one corrects for that, except in a magnetic or correlated insulator, or where a strain nearly closes r²SCAN's gap. The moduli are Hill's means at 0 K. The DFT code relaxes the crystal and each strained cell's atoms, and gives the stresses. Our own scripts combine them and fit the constants."}, "caution": "Some of these results are doubtful; see the notes after them.", "values": {"bulk_modulus_in_GPa": 235, "shear_modulus_in_GPa": 105, "Young's_modulus_in_GPa": 275}, "structure": {"cell": {"a": 5.516, "b": 6.806, "c": 6.93, "alpha": 63.34, "beta": 71.59, "gamma": 76.81}, "sites": [["V", "2i", 0.1944, 0.0957, 0.2561], ["V", "2i", 0.1853, 0.1042, 0.7534], ["V", "2i", 0.2725, 0.6331, 0.5927], ["V", "2i", 0.28, 0.6268, 0.0868], ["O", "2i", 0.0298, 0.1696, 0.0146], ["O", "2i", 0.0873, 0.4041, 0.2499], ["O", "2i", 0.1648, 0.7709, 0.3019], ["O", "2i", 0.1973, 0.9466, 0.5747], ["O", "2i", 0.3593, 0.3256, 0.5937], ["O", "2i", 0.4053, 0.5233, 0.851], ["O", "2i", 0.4476, 0.8907, 0.874]], "relaxed_in": "r²SCAN0", "starting_structure": "a measured one from the Crystallography Open Database"}, "notes_on_the_results": {"notes": ["The DFT code strained the relaxed crystal in r²SCAN0. Its stresses aren't corrected for its coarse k-mesh, since r²SCAN may not hold this insulator's state.", "Elastic constants in GPa (atoms relaxed under strains of about 1%, x along a and y in the plane of a and b): C₁₁ = 374, C₁₂ = 154, C₁₃ = 185, C₂₂ = 398, C₂₃ = 147, C₃₃ = 381, C₄₄ = 99.6, C₅₅ = 126, C₆₆ = 94.8, C₁₄ = −9.4, C₁₅ = −33.8, C₁₆ = −17.4, C₂₄ = −13.1, C₂₅ = −18.2, C₂₆ = −5.9, C₃₄ = 13.9, C₃₅ = 13.5, C₃₆ = 6.3, C₄₅ = −2.5, C₄₆ = 2.1, C₅₆ = −6.9.", "A polycrystal, by Hill's mean: bulk modulus 235 GPa, shear modulus 105 GPa, Young's modulus 275 GPa, Poisson's ratio 0.30."]}, "run_times": {"this_calculation": ["r²SCAN0 relaxation in a fixed cell for the elastic constants, 13 runs (44 atoms, 18 k-points, spin-polarised): from 44 min (7 steps) to 2.7 h (9 steps) on 32 vCPUs, summing to 16 h."]}}